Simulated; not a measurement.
{"formula": "Cu2ZnSnS4", "space_group": "P-42m", "property": "Mössbauer parameters", "of": {"nucleus": "119Sn"}, "method": {"name": "r²SCAN", "program": "dft", "known_error": "In our tests its isomer shifts missed 27 measured ones by 0.12 mm/s on average, and its splittings were typically a quarter off, and too large for tin(II)."}, "notes": ["The parameters are for atoms at rest. Velocities are for the γ ray of 23.87 keV. The splitting has the sign of eQVzz, for the excited level's tabulated quadrupole moment Q of −132 mb (Stone, IAEA, INDC(NDS)-0833, 2021).", "The isomer shift is against CaSnO₃ or SnO₂, from the density at the nucleus by a straight line that is fitted to the measured shifts of 27 sites. How well it ranks similar crystals hasn't been tested.", "Spin–orbit coupling is left out, which can move the gradients at and beside Sn. In our tests it moved some heavy elements' by next to nothing, and Bi's in Bi₂Se₃ by over half.", "The remaining notes are on the crystal's structure and ground state.", "r²SCAN puts Cu's and Ag's filled d levels too high, so such a compound's gap is typically 0.6 to 1.1 eV too narrow, and can close."], "structure": {"cell": {"a": 5.405, "c": 5.426}, "sites": [["Cu", "2e", 0.5, 0, 0], ["Zn", "1b", 0.5, 0.5, 0.5], ["Sn", "1c", 0, 0, 0.5], ["S", "4n", 0.2578, 0.2578, 0.2345]], "relaxed_in": "r²SCAN", "starting_structure": "a calculated one from the Open Quantum Materials Database"}, "values": {"sites": {"Sn": {"isomer_shift_mm_per_s": 1.63, "quadrupole_splitting_mm_per_s": -0.12, "Vzz_1e21_V_per_m2": 1.47, "asymmetry": 0, "Vzz_axis": "along c"}}}, "ground_state": {"method": "r²SCAN", "program": "dft", "energy_above_hull_meV_per_atom": 6, "magnetic_order": "none"}, "notes_on_the_results": {"notes": ["By Löwdin's projections, Sn's valence shell holds 1.24 s and 1.95 p electrons, of which the p orbital along the axis of Vzz holds 0.63 electrons, and the two across it 0.66 each on average. These counts move charge from anions to cations, so they compare only between sites with like neighbours, and to about 0.03 electron. In our tests an imbalance of under 0.2 electron followed the gradient poorly. In a few test crystals an s electron was worth about +3.6 mm/s of shift, and a p electron −0.4."]}, "run_times": {"this_property": ["r²SCAN single point with electric field gradients (8 atoms, 250 k-points): 14 s on 4 vCPUs (AMD EPYC).", "r²SCAN single point (8 atoms, 250 k-points): 16 s on 4 vCPUs (AMD EPYC).", "Together these used 2.0 vCPU-minutes."]}}